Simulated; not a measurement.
{"formula": "BaCa6O(PO4)4", "space_group": "R-3m", "property": "electric field gradients and quadrupole couplings", "method": {"name": "r²SCAN", "program": "dft", "known_error": "In our tests on 74 crystals, 83 quadrupole couplings of various elements lay typically 10% from the measured ones, and within 25% four times in five, though small ones can be far off."}, "notes": ["The gradients are for atoms at rest. Vzz is the tensor's principal value of largest size. A coupling is the size of eQVzz/h, for the isotope's tabulated quadrupole moment Q (Stone, IAEA, INDC(NDS)-0833, 2021). A site's number counts its element's sites in the structure's order.", "The remaining notes are on the crystal's structure and ground state.", "A measured crystal that otherwise matches it is reported with a distortion to a lower symmetry, which the calculated one lacks.", "The gap in r²SCAN is typically 20 to 30% too narrow, by our tests."], "structure": {"cell": {"a": 7.095, "c": 25.053}, "sites": [["Ba", "3a", 0, 0, 0], ["Ca", "18h", 0.1553, 0.8447, 0.4361], ["P", "6c", 0, 0, 0.1334], ["P", "6c", 0, 0, 0.317], ["O", "3b", 0, 0, 0.5], ["O", "6c", 0, 0, 0.1951], ["O", "6c", 0, 0, 0.3792], ["O", "18h", 0.1173, 0.8827, 0.7048], ["O", "18h", 0.1187, 0.8813, 0.1146]], "relaxed_in": "r²SCAN", "starting_structure": "a calculated one from the Open Quantum Materials Database"}, "values": {"sites": {"Ba": {"Vzz_1e21_V_per_m2": 13.7, "asymmetry": 0.0, "isotope": "137Ba", "quadrupole_coupling_size_MHz": 77.9, "highest_NQR_line_MHz": 38.9}, "Ca": {"Vzz_1e21_V_per_m2": 2.55, "asymmetry": 0.69, "isotope": "43Ca", "quadrupole_coupling_size_MHz": 2.52, "highest_NQR_line_MHz": 0.513}, "P1": {"Vzz_1e21_V_per_m2": 0.6, "asymmetry": 0.0}, "P2": {"Vzz_1e21_V_per_m2": 0.8, "asymmetry": 0.0}, "O1": {"Vzz_1e21_V_per_m2": 1.52, "asymmetry": 0.0, "Vzz_axis": "along c", "isotope": "17O", "quadrupole_coupling_size_MHz": 0.94, "highest_NQR_line_MHz": 0.282}, "O2": {"Vzz_1e21_V_per_m2": 6.95, "asymmetry": 0.0, "Vzz_axis": "along c (towards a neighbouring P)", "isotope": "17O", "quadrupole_coupling_size_MHz": 4.3, "highest_NQR_line_MHz": 1.29}, "O3": {"Vzz_1e21_V_per_m2": 8.31, "asymmetry": 0.0, "Vzz_axis": "along c (towards a neighbouring P)", "isotope": "17O", "quadrupole_coupling_size_MHz": 5.14, "highest_NQR_line_MHz": 1.54}, "O4": {"Vzz_1e21_V_per_m2": 7.66, "asymmetry": 0.05, "Vzz_axis": "towards a neighbouring P", "isotope": "17O", "quadrupole_coupling_size_MHz": 4.74, "highest_NQR_line_MHz": 1.42}, "O5": {"Vzz_1e21_V_per_m2": 7.92, "asymmetry": 0.08, "Vzz_axis": "towards a neighbouring P", "isotope": "17O", "quadrupole_coupling_size_MHz": 4.9, "highest_NQR_line_MHz": 1.47}}}, "ground_state": {"method": "r²SCAN", "program": "dft", "energy_above_hull_meV_per_atom": 0, "magnetic_order": "none"}, "notes_on_the_results": {"notes": ["By Löwdin's projections, O3's p orbital along the axis of Vzz holds 1.55 electrons, and the two across it 1.77 each on average; O4's p orbital along the axis of Vzz holds 1.56 electrons, and the two across it 1.77 each on average; O5's p orbital along the axis of Vzz holds 1.56 electrons, and the two across it 1.77 each on average. These counts move charge from anions to cations, so they compare only between sites with like neighbours, and to about 0.03 electron. In our tests such counts followed large changes of a gradient, but not always those of about 10%."]}, "run_times": {"this_property": ["r²SCAN single point with electric field gradients (28 atoms, 128 k-points): 8 s on 16 vCPUs (AMD EPYC).", "r²SCAN single point (28 atoms, 128 k-points): 10 s on 16 vCPUs (AMD EPYC).", "Together these used 4.8 vCPU-minutes."]}}